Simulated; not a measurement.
{"formula": "KIO4", "space_group": "I4_1/a", "property": "shifts of the vibrations at Γ with pressure", "method": {"name": "harmonic modes at Γ, from force constants by perturbation theory in r²SCAN, in cells with 2% less and more volume, with the shape and atoms relaxed", "program": "The DFT code, with our own scripts for the modes and their slopes", "known_error": "In our tests on 14 insulators without moments, half of 62 measured slopes, all under 10 cm⁻¹ per GPa, were met within 0.4, and nine in ten within 1.1."}, "notes": ["A Grüneisen parameter is −d ln ν/d ln V, and a slope is that times the frequency over the bulk modulus, both at zero pressure and 0 K.", "In our tests, two codes' Grüneisen parameters differed by up to 0.15 for lines above 170 cm⁻¹, and mostly by up to 0.4 for those from 90 to 150, and none under 90 was compared. For a line near 90 cm⁻¹ that pressure softens fast, they were −5.9 and −4.4.", "Polar modes are taken at their transverse frequencies.", "The values leave out spin–orbit coupling.", "The remaining notes are on the crystal's structure and ground state.", "The gap in r²SCAN is typically 20 to 30% too narrow, by our tests."], "values": {"highest_mode_slope_cm-1_per_GPa": 4.5, "highest_mode_gruneisen_parameter": 0.14, "least_gruneisen_parameter_of_modes_from_50_cm-1": -0.32, "modes": [{"frequency_cm-1": 70, "symmetry": "Bg", "allowed_in": "Raman", "gruneisen_parameter": 1.6, "slope_cm-1_per_GPa": 4.4, "kinetic_energy_and_motion": "I 66%, O 22%; shifts IO₄ groups"}, {"frequency_cm-1": 92, "symmetry": "Eg", "allowed_in": "Raman", "gruneisen_parameter": 1.9, "slope_cm-1_per_GPa": 6.5, "kinetic_energy_and_motion": "I 65%, O 25%; shifts IO₄ groups"}, {"frequency_cm-1": 100, "symmetry": "Eu", "allowed_in": "infrared", "gruneisen_parameter": 1.2, "slope_cm-1_per_GPa": 4.5, "kinetic_energy_and_motion": "O 81%, K 18%; turns IO₄ groups"}, {"frequency_cm-1": 119, "symmetry": "Eg", "allowed_in": "Raman", "gruneisen_parameter": 2.1, "slope_cm-1_per_GPa": 9.5, "kinetic_energy_and_motion": "K 80%"}, {"frequency_cm-1": 131, "symmetry": "Au", "allowed_in": "infrared", "gruneisen_parameter": 2.9, "slope_cm-1_per_GPa": 14.8, "kinetic_energy_and_motion": "K 82%"}, {"frequency_cm-1": 138, "symmetry": "Eu", "allowed_in": "infrared", "gruneisen_parameter": 3.2, "slope_cm-1_per_GPa": 16.8, "kinetic_energy_and_motion": "K 65%, O 25%"}, {"frequency_cm-1": 144, "symmetry": "Bu", "allowed_in": "neither Raman nor infrared", "gruneisen_parameter": 1.4, "slope_cm-1_per_GPa": 7.6, "kinetic_energy_and_motion": "O 100%; turns IO₄ groups"}, {"frequency_cm-1": 146, "symmetry": "Ag", "allowed_in": "Raman", "gruneisen_parameter": 1.8, "slope_cm-1_per_GPa": 9.9, "kinetic_energy_and_motion": "O 100%; turns IO₄ groups"}, {"frequency_cm-1": 147, "symmetry": "Bg", "allowed_in": "Raman", "gruneisen_parameter": 2.7, "slope_cm-1_per_GPa": 15.3, "kinetic_energy_and_motion": "K 87%"}, {"frequency_cm-1": 175, "symmetry": "Eg", "allowed_in": "Raman", "gruneisen_parameter": 2.35, "slope_cm-1_per_GPa": 15.8, "kinetic_energy_and_motion": "O 89%; turns IO₄ groups"}, {"frequency_cm-1": 246, "symmetry": "Au", "allowed_in": "infrared", "gruneisen_parameter": -0.32, "slope_cm-1_per_GPa": -3.1, "kinetic_energy_and_motion": "O 87%; bends IO₄ groups"}, {"frequency_cm-1": 271, "symmetry": "Ag", "allowed_in": "Raman", "gruneisen_parameter": 0.45, "slope_cm-1_per_GPa": 4.7, "kinetic_energy_and_motion": "O 100%; bends IO₄ groups"}, {"frequency_cm-1": 289, "symmetry": "Bg", "allowed_in": "Raman", "gruneisen_parameter": 0.35, "slope_cm-1_per_GPa": 3.9, "kinetic_energy_and_motion": "O 99%; bends IO₄ groups"}, {"frequency_cm-1": 301, "symmetry": "Eu", "allowed_in": "infrared", "gruneisen_parameter": 0.1, "slope_cm-1_per_GPa": 1.2, "kinetic_energy_and_motion": "O 81%, I 18%; bends IO₄ groups"}, {"frequency_cm-1": 302, "symmetry": "Bu", "allowed_in": "neither Raman nor infrared", "gruneisen_parameter": 0.68, "slope_cm-1_per_GPa": 7.9, "kinetic_energy_and_motion": "O 100%; bends IO₄ groups"}, {"frequency_cm-1": 320, "symmetry": "Au", "allowed_in": "infrared", "gruneisen_parameter": 0.55, "slope_cm-1_per_GPa": 6.8, "kinetic_energy_and_motion": "O 93%; bends IO₄ groups"}, {"frequency_cm-1": 329, "symmetry": "Eg", "allowed_in": "Raman", "gruneisen_parameter": 0.36, "slope_cm-1_per_GPa": 4.5, "kinetic_energy_and_motion": "O 88%; bends IO₄ groups"}, {"frequency_cm-1": 340, "symmetry": "Bg", "allowed_in": "Raman", "gruneisen_parameter": 0.47, "slope_cm-1_per_GPa": 6.1, "kinetic_energy_and_motion": "O 90%; bends IO₄ groups"}, {"frequency_cm-1": 810, "symmetry": "Ag", "allowed_in": "Raman", "gruneisen_parameter": 0.14, "slope_cm-1_per_GPa": 4.5, "kinetic_energy_and_motion": "O 100%; stretches I–O symmetrically"}, {"frequency_cm-1": 813, "symmetry": "Bu", "allowed_in": "neither Raman nor infrared", "gruneisen_parameter": 0.17, "slope_cm-1_per_GPa": 5.2, "kinetic_energy_and_motion": "O 100%; stretches I–O symmetrically"}, {"frequency_cm-1": 839, "symmetry": "Au", "allowed_in": "infrared", "gruneisen_parameter": 0.13, "slope_cm-1_per_GPa": 4.2, "kinetic_energy_and_motion": "O 86%; stretches I–O antisymmetrically"}, {"frequency_cm-1": 845, "symmetry": "Eg", "allowed_in": "Raman", "gruneisen_parameter": 0.14, "slope_cm-1_per_GPa": 4.6, "kinetic_energy_and_motion": "O 84%, I 16%; stretches I–O antisymmetrically"}, {"frequency_cm-1": 851, "symmetry": "Eu", "allowed_in": "infrared", "gruneisen_parameter": 0.14, "slope_cm-1_per_GPa": 4.4, "kinetic_energy_and_motion": "O 84%, I 16%; stretches I–O antisymmetrically"}, {"frequency_cm-1": 859, "symmetry": "Bg", "allowed_in": "Raman", "gruneisen_parameter": 0.14, "slope_cm-1_per_GPa": 4.5, "kinetic_energy_and_motion": "O 84%, I 16%; stretches I–O antisymmetrically"}], "bulk_modulus_GPa": 26, "percent_change_of_axes_for_1_percent_of_volume": {"a": 0.31, "c": 0.38}}, "structure": {"origin_choice": 2, "cell": {"a": 5.746, "c": 12.481}, "sites": [["K", "4a", 0, 0.25, 0.125], ["I", "4b", 0, 0.25, 0.625], ["O", "16f", 0.1334, 0.0314, 0.7046]], "relaxed_in": "r²SCAN", "starting_structure": "a calculated one from the Materials Project"}, "ground_state": {"method": "r²SCAN", "program": "dft", "energy_above_hull_meV_per_atom": 78, "magnetic_order": "none"}, "notes_on_the_results": {"notes": ["A separate calculation of its harmonic spectrum, by frozen waves, found no imaginary mode at its own wavevectors."]}, "run_times": {"this_property": ["r²SCAN relaxation in a fixed cell, 5 runs (12 atoms, 200 k-points): from 7 s (1 step) to 13 s (4 steps) on 16 vCPUs (AMD EPYC), summing to 46 s.", "r²SCAN DFPT Γ-point phonons with their ground state, 3 runs (12 atoms, 4×4×4 k-mesh): 25 to 32 s each on 16 vCPUs (Intel Xeon), summing to 86 s.", "Together these used 35 vCPU-minutes."]}}